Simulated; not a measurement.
{"formula": "Cu6TaNbSe8", "space_group": "F-43m", "property": "point defect", "of": {"defect": "interstitial H"}, "method": {"name": "r²SCAN supercell at one k-point, searched from several starting structures in PBEsol, corrected for its size, and set against HSE06's band edges", "program": "VASP 6.6.1, with our DFT code for the band edges and the permittivity, and pydefect 0.10.1 for the correction", "known_error": "Hydrogen's levels were 0.07 eV from measured ones on average in eight semiconductors; formation energies were 0.5 eV off for Schottky and Frenkel pairs, nearly all in halides, and a like calculation of neutral oxygen vacancies was 0.8 eV off."}, "notes": ["H₂ is taken as no richer than at 1000 K and 1 bar, and all else is at 0 K.", "Only its likeliest places were calculated, so a lower one may have been missed. Only the nearest neighbours are listed, so longer bonds may be left out.", "The remaining notes are on the crystal's structure and ground state.", "r²SCAN puts Cu's and Ag's filled d levels too high, so such a compound's gap is typically 0.6 to 1.1 eV too narrow, and can close."], "values": {"host_band_gap_eV": 2.3, "stable_charges": [1, 0, -1], "transition_levels": [{"charges": "+1/0", "above_valence_band_eV": 0.94, "below_conduction_band_eV": 1.36}, {"charges": "0/-1", "above_valence_band_eV": 1.46, "below_conduction_band_eV": 0.84}], "formation_energy_with_fermi_level_at_valence_band_top_eV": {"+1": 1.13, "0": 2.07, "-1": 3.53}, "formation_energy_with_fermi_level_in_mid_gap_eV": 2.07, "growth_for_these_energies": {"favours_the_defect": "most", "chemical_potentials_from_elements_at_0_K_eV": {"H": -0.71}, "in_equilibrium_with": ["H₂ gas at 1000 K and 1 bar"]}, "unpaired_electrons": {"+1": 0, "0": 1, "-1": 0}, "capture_of_a_carrier": {"charge_before": 1, "captures": "electron", "zero_phonon_line_eV": 1.36, "relaxation_energy_eV": 0.61, "mean_phonon_energy_meV": 35, "huang_rhys_factor": 17.5, "classical_barrier_to_nonradiative_capture_eV": 0.23, "emission_peak_if_radiative_eV": 0.75, "emission_width_at_300_K_eV": 0.45}}, "structure": {"cell": {"a": 11.33}, "sites": [["Cu", "24f", 0.2503, 0, 0], ["Ta", "4a", 0, 0, 0], ["Nb", "4b", 0.5, 0.5, 0.5], ["Se", "16e", 0.1245, 0.1245, 0.1245], ["Se", "16e", 0.6247, 0.6247, 0.6247]], "relaxed_in": "r²SCAN", "starting_structure": "a calculated one from the Materials Project"}, "ground_state": {"method": "r²SCAN", "program": "our DFT code", "energy_above_hull_meV_per_atom": 0, "magnetic_order": "none"}, "notes_on_the_results": {"notes": ["Charges from +1 to −1 were calculated, in a supercell of 64 atoms whose images lie 11.3 Å apart. There, at one mean-value k-point, away from Γ, VASP relaxed 13 defect structures with PBEsol, and then, with r²SCAN, the best at each charge that the defect held. A relaxation stops, often at its first step in the second functional, once it is predicted to gain under 4 meV more in the first or 8 meV in the second, and that gain is counted. One that runs out of steps may have up to 50 meV left. The size correction (after Kumagai and Oba) uses a static permittivity of 7.0.", "Aligned by the mean electrostatic potential, HSE06's valence-band top lies 0.51 eV below r²SCAN's, and its conduction-band bottom 0.17 eV above r²SCAN's, whose gap is 1.63 eV with the supercell's settings. These values leave out spin–orbit coupling, which narrows the ground state's gap by 0.02 eV. Unless it is said below, a deep level stays put while those edges move, so its depth changes by that edge's shift.", "At a charge of +1, it has 1 Se at 1.55 Å and 1 Cu at 1.70 Å. At a charge of 0, with one unpaired electron and 58% of the atoms' spin on one Cu, two Se and one H, it has 1 Cu at 1.64 Å and 1 Ta at 1.94 Å. At a charge of −1, it has 1 Ta at 1.80 Å.", "At a charge of +1 the defect can capture an electron from the conduction-band bottom, which frees 1.36 eV. The atoms then move, by 5.2 amu^½ Å in mass-weighted distance, and give 0.61 eV to phonons, so the emission peaks at 0.75 eV. By the forces that set off that motion, the phonons' mean energy is 35 meV, and so the Huang–Rhys factor is 17. That makes the band 0.34 eV wide at half its height in the cold, and 0.45 eV at 300 K. The two states' parabolas cross 0.23 eV up, which is the classical barrier to capture without light. Any error in HSE06's gap passes into these energies. Stiff modes rule the phonons' mean energy, so the Huang–Rhys factor is a lower bound. In our tests in GaN, this method's emission peaks were 0.15 to 0.9 eV too low."]}, "run_times": {"this_property": ["Our DFT code, r²SCAN single point (16 atoms, 3×3×3 k-mesh): 14 s on 4 vCPUs (AMD EPYC).", "Our DFT code, HSE06 single point with band energies (16 atoms, 3×3×3 k-mesh, bands at 1 k-point): 56 s on 16 vCPUs (AMD EPYC).", "Our DFT code, r²SCAN single point with band energies (16 atoms, 4×4×4 k-mesh, bands at 4 k-points): 25 s on 4 vCPUs (AMD EPYC).", "Our DFT code, r²SCAN DFPT Γ-point phonons, permittivity and Born charges with their ground state (16 atoms, 4×4×4 k-mesh, further k-points of its own for the field's response): 63 s on 16 vCPUs (AMD EPYC).", "pydefect, finite-size charge corrections, 14 runs: 2 to 3 s each on 4 vCPUs, summing to 34 s.", "Its runs, timed or not, include those on the perfect crystal, and any on an element, but not those behind its hull of competing phases."]}}